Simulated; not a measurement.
{"formula": "Au2SiTe4", "space_group": "I-42m", "property": "orbital make-up of the electronic states", "method": {"name": "r²SCAN+rVV10, with Löwdin's projections of the states", "program": "our DFT code", "known_error": "In our tests on 61 crystals, our DFT code and VASP agreed within 0.05 eV on a centre and 1 point on a share nine times in ten, but another choice of orbitals often changes a share by 10 to 60% of itself, and typically moves a centre by 0.1 eV, or by 0.3 for an early metal's d and 0.7 for a metal's p."}, "notes": ["Our DFT code projects the states on free atoms' orbitals, made orthogonal by Löwdin's method, and our own script averages over energy, so counts and shares are approximate.", "A shell's centre is the mean energy of the middle 80% of its filled states, over all its element's atoms, and its marks are the means around their 10% and 90% points. Its count includes its share of the bonds, so a formally empty shell has one too.", "Energies are from the Fermi level, and states are counted down to −12 eV, or −17 for Si 3p, Te 5s and Te 5p. A shell may have gaps between its marks, so its centre is a mean and needn't be a level. Weight in a distant band can pull a mark far out, and the centre too.", "Densities of states are of both spins, and are converged to about 5%, except beside narrow peaks and in dips. Those at the Fermi level are averaged over about 0.1 eV, so beside a steep edge they take in its tail.", "The rest of the states lies in shells that aren't named, such as most elements' outer s, or in no orbital, as between the atoms. Most metals' empty p shells aren't projected on, so their neighbours' counts and shares take in part of that weight.", "These states are calculated without spin–orbit coupling, which would split Au 5d and Te 5p."], "values": {"filled_shells": {"Au 5d": {"electrons_per_atom": 9.7, "centre_eV": -4.36, "lower_mark_eV": -5.4, "upper_mark_eV": -2.3}, "Si 3p": {"electrons_per_atom": 2.5, "centre_eV": null, "lower_mark_eV": null, "upper_mark_eV": -2.0}, "Te 5s": {"electrons_per_atom": 1.8, "centre_eV": -11.48, "lower_mark_eV": -12.9, "upper_mark_eV": -5.4}, "Te 5p": {"electrons_per_atom": 4.3, "centre_eV": -3.12, "lower_mark_eV": -6.0, "upper_mark_eV": -0.6}}, "states_at_the_fermi_level_per_eV_per_atom": 0.54, "mean_states_per_eV_per_atom_in_ranges_from_the_fermi_level": {"−1.5 to 0 eV": 0.61, "−0.3 to 0 eV": 0.58, "0 to 0.3 eV": 0.69, "0 to 1.5 eV": 0.19}, "shares_at_the_fermi_level_percent": {"Te 5p": 76, "Au 5d": 16, "Si 3p": 2, "Te 5s": 1, "the rest": 5}, "states_at_the_fermi_level_per_eV_per_atom_of_its_element": {"Au 5d": 0.3, "Si 3p": 0.071, "Te 5s": 0.007, "Te 5p": 0.72}}, "structure": {"cell": {"a": 5.834, "c": 12.076}, "sites": [["Au", "4d", 0, 0.5, 0.25], ["Si", "2a", 0, 0, 0], ["Te", "8i", 0.2358, 0.2358, 0.3926]], "relaxed_in": "r²SCAN+rVV10", "starting_structure": "a calculated one from the Alexandria database"}, "ground_state": {"method": "r²SCAN+rVV10", "program": "our DFT code", "energy_above_hull_meV_per_atom": 104, "magnetic_order": "none"}, "notes_on_the_results": {"notes": ["Part of Si 3p lies far down, among the s bands, which pull its lower mark down to −11.8 eV, and can pull its centre too, which comes out at −5.14 eV, so neither is given as a value.", "Within 1.5 eV of the Fermi level the density of states, per eV and atom and averaged over about 0.1 eV, is highest (0.86) at −1.15 eV. It stays above half of that from −2.03 to −0.48 eV, which reaches beyond those 1.5 eV. Unaveraged, it is under 0.002, as in a gap or a very light band, from about +0.87 to +1.37 eV."]}, "run_times": {"this_property": ["Our DFT code, r²SCAN+rVV10 single point with density of states (7 atoms, 7×7×7 k-mesh, 13×13×13 k-mesh for the density of states): 34 s on 16 vCPUs (Intel Xeon)."]}}